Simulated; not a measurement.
{"material": "amorphous Hf₆₅Y₂₇Sc₈ oxide", "family": "amorphous high-κ oxides", "design": {"base": "Hf", "second": "Sc", "second_percent": 8, "third": "Y", "third_percent": 27, "fourth": null, "fourth_percent": 0, "nitrogen": 0}, "nominal_atomic_percent": {"Hf": 23.01, "O": 64.6, "Sc": 2.83, "Y": 9.56}, "method": "One cell of this glass, which learned potentials quenched from the melt and DFT then relaxed. One cell's values scatter about the glass's. Springs kept the hot anions from pairing. So fast a quench leaves more disorder than a real glass has, and the composition may really crystallise or unmix. VASP then calculated the cells in r²SCAN+rVV10 at one k-point, without spin. A cell counts as relaxed if no force is over 0.15 eV/Å. A learned potential proposes how the ions follow a strain or a field, and directions in which it slides are pinned. That can leave one cell's modulus a fifth too high. The moduli are Voigt's averages, an upper bound. Neighbours are counted within 1.32 times the cation's usual distance to its three nearest anions, and their means are over the cations. The mean bond length averages each kind of bond's median. The formation energy is from the elements' crystals and molecules, whose runs had their own cutoff and k-meshes, with no correction. The electrons' responses are plain r²SCAN's. The spectrum is of independent electrons on a finer mesh, with the empty bands raised by HSE06's shift. Tauc's line is fitted where α is 30,000 to 200,000 per cm, and no gap is given where it ends well below the cells' lowest transitions. The index is at 633 nm, from ε∞ in a finite field, with that spectrum's dispersion.", "check_against_measurements": {"summary": "Against measurements on dense films and bulk glasses of oxides and oxynitrides, this method's mean error, and its root-mean-square error in a change, were: density 1% low and 5% (45 cases); Young's modulus 18% low and 21% (29 cases); index 1% high and 3% (34 cases); dielectric constant κ 3% low and 37% (76 cases); Tauc gap 13% low and 23% (31 cases, and 1 with no value). Over amorphous materials of all sorts, they were 1% high and 2% for 50 bond lengths, and 1% high and 13% for 53 coordination numbers. No formation energy or thermal conductivity was compared.", "properties": {"density": {"bar": "met", "least_change_taken_as_resolved": "12%"}, "Young's modulus": {"bar": "missed, with an error in a change of 21% (23% among films), against a bar of 11% and 64% for predicting no change", "least_change_taken_as_resolved": "26%"}, "refractive index": {"bar": "missed, with an error in a change of 4.1% among films, against a bar of 3.5% and 19% for predicting no change", "least_change_taken_as_resolved": "7%"}, "dielectric constant κ": {"bar": "missed, with an error in a change of 37% (45% among films), against a bar of 15% and 90% for predicting no change", "least_change_taken_as_resolved": "57%"}, "Tauc gap": {"bar": "missed, with an error in a change of 23%, against a bar of 9% and 39% for predicting no change", "least_change_taken_as_resolved": "26%"}, "mean bond length": {"bar": "missed, with an error in a change of 2.7% among films, against a bar of 2% and 22% for predicting no change", "least_change_taken_as_resolved": "4%"}, "mean coordination number": {"bar": "missed, with an error in a change of 13% (15% among films), against a bar of 10% and 69% for predicting no change", "least_change_taken_as_resolved": "17%"}}}, "atoms_in_the_cell": {"Hf": 22, "O": 62, "Sc": 3, "Y": 9}, "density_g_per_cm3": 7.934, "youngs_modulus_gpa": 146.227, "mean_coordination": 6.324, "mean_bond_length_angstrom": 2.16, "formation_energy_ev_per_atom": -3.772, "bulk_modulus_gpa": 133.316, "shear_modulus_gpa": 55.507, "failures": [], "structure_from_the_learned_potential": {"cubic_cell_side_angstrom": 10.726, "positions_angstrom": {"Hf": [[3.526, 6.117, 3.755], [1.363, 9.704, 3.555], [9.746, 7.09, 4.012], [10.092, 10.13, 9.525], [8.736, 6.988, 0.902], [2.282, 2.045, 10.475], [2.678, 9.11, 10.25], [9.934, 1.496, 1.215], [6.533, 1.713, 3.219], [1.121, 4.632, 6.235], [3.982, 2.764, 6.015], [9.27, 3.717, 8.868], [3.881, 7.577, 7.368], [8.018, 7.726, 8.451], [6.519, 4.801, 2.811], [0.112, 4.386, 1.512], [1.389, 7.235, 1.515], [3.411, 4.486, 8.666], [6.429, 7.197, 5.092], [4.471, 9.259, 2.362], [4.469, 0.542, 8.313], [5.676, 2.617, 10.51]], "O": [[4.12, 7.33, 5.413], [9.778, 3.338, 0.092], [10.011, 3.067, 2.825], [5.578, 1.562, 6.886], [2.003, 7.493, 3.492], [10.723, 4.777, 7.929], [4.581, 2.081, 4.155], [10.643, 3.042, 5.566], [1.207, 0.644, 4.769], [2.714, 7.012, 10.692], [9.333, 0.475, 5.63], [4.55, 6.314, 8.693], [5.482, 5.58, 4.395], [8.362, 5.786, 9.168], [8.732, 0.376, 0.054], [7.899, 5.954, 4.284], [6.809, 0.533, 4.856], [1.964, 3.961, 9.947], [2.867, 0.239, 9.513], [1.819, 5.284, 2.237], [3.983, 2.462, 9.077], [10.333, 8.028, 2.254], [9.491, 5.67, 2.404], [0.066, 0.177, 2.538], [4.817, 9.446, 7.373], [5.926, 0.707, 9.695], [5.861, 8.87, 4.094], [2.414, 8.377, 8.36], [3.908, 2.05, 0.948], [5.993, 10.686, 2.145], [4.491, 4.731, 2.345], [3.365, 10.105, 3.806], [0.699, 8.758, 10.323], [3.213, 0.922, 6.616], [8.107, 3.805, 6.875], [9.721, 1.907, 8.173], [7.266, 3.105, 9.267], [10.508, 5.652, 5.107], [2.351, 9.216, 1.63], [10.722, 6.152, 0.257], [6.455, 3.018, 1.62], [4.626, 9.086, 0.312], [8.294, 9.846, 8.01], [6.558, 7.804, 9.849], [0.324, 10.201, 7.758], [2.325, 5.916, 7.402], [8.972, 8.456, 10.173], [4.495, 7.284, 2.356], [7.019, 5.898, 1.23], [0.136, 8.703, 4.821], [7.709, 8.447, 1.83], [4.752, 4.221, 7.058], [8.43, 1.078, 2.756], [1.332, 2.586, 1.5], [8.353, 8.277, 5.06], [2.262, 3.206, 7.175], [5.073, 4.487, 10.055], [2.802, 4.3, 4.773], [6.653, 6.977, 7.048], [0.53, 0.87, 10.439], [7.34, 3.364, 4.076], [9.891, 7.652, 7.622]], "Sc": [[10.232, 1.496, 4.124], [9.813, 9.326, 6.434], [8.878, 4.218, 5.095]], "Y": [[7.841, 1.302, 7.063], [6.92, 9.761, 0.113], [0.902, 1.328, 6.851], [0.715, 6.797, 8.89], [5.031, 6.618, 0.231], [4.83, 10.483, 5.355], [7.902, 9.794, 3.518], [3.114, 3.119, 2.704], [6.5, 4.912, 8.146]]}}, "structure_relaxed_by_dft": {"cubic_cell_side_angstrom": 10.7, "positions_angstrom": {"Hf": [[3.511, 6.083, 3.726], [1.324, 9.659, 3.521], [9.735, 7.105, 3.955], [10.094, 10.138, 9.547], [8.563, 6.819, 0.62], [2.27, 2.038, 10.455], [2.702, 9.065, 10.213], [9.887, 1.547, 1.229], [6.523, 1.671, 3.263], [1.11, 4.623, 6.201], [3.984, 2.767, 6.019], [9.243, 3.709, 8.834], [3.836, 7.534, 7.327], [7.992, 7.783, 8.356], [6.48, 4.734, 2.828], [0.129, 4.424, 1.48], [1.35, 7.269, 1.509], [3.378, 4.481, 8.651], [6.413, 7.164, 5.045], [4.461, 9.217, 2.35], [4.455, 0.549, 8.303], [5.652, 2.598, 10.507]], "O": [[4.137, 7.32, 5.375], [9.748, 3.363, 0.087], [9.961, 3.151, 2.822], [5.564, 1.56, 6.875], [2.077, 7.501, 3.467], [10.698, 4.78, 7.897], [4.582, 2.058, 4.164], [10.602, 3.046, 5.569], [1.195, 0.643, 4.77], [2.694, 6.988, 10.668], [9.341, 0.499, 5.646], [4.538, 6.325, 8.683], [5.457, 5.527, 4.402], [8.41, 5.81, 9.267], [8.697, 0.376, 0.087], [7.878, 5.927, 4.203], [6.8, 0.469, 4.861], [1.931, 3.961, 9.936], [2.839, 0.23, 9.482], [1.816, 5.299, 2.241], [3.953, 2.45, 9.073], [10.512, 8.271, 2.428], [9.522, 5.836, 2.296], [0.119, 0.278, 2.521], [4.783, 9.405, 7.394], [5.912, 0.703, 9.689], [5.846, 8.831, 4.041], [2.377, 8.347, 8.33], [3.885, 2.018, 0.966], [6.019, 10.628, 2.122], [4.455, 4.675, 2.347], [3.352, 10.083, 3.779], [0.712, 8.761, 10.336], [3.208, 0.924, 6.61], [8.093, 3.88, 6.921], [9.684, 1.882, 8.179], [7.238, 3.132, 9.291], [10.479, 5.65, 5.059], [2.392, 9.208, 1.598], [10.689, 6.183, 0.215], [6.433, 2.957, 1.647], [4.653, 9.015, 0.276], [8.187, 9.82, 7.932], [6.653, 7.625, 9.911], [0.296, 10.158, 7.764], [2.325, 5.906, 7.36], [8.952, 8.473, 10.079], [4.534, 7.24, 2.359], [6.944, 5.744, 1.198], [0.218, 8.639, 4.904], [7.759, 8.319, 1.758], [4.766, 4.205, 7.091], [8.437, 1.081, 2.787], [1.307, 2.619, 1.492], [8.335, 8.264, 5.005], [2.257, 3.208, 7.174], [5.017, 4.462, 10.043], [2.792, 4.278, 4.781], [6.642, 6.956, 7.011], [0.521, 0.901, 10.435], [7.323, 3.326, 4.121], [9.818, 7.606, 7.547]], "Sc": [[10.205, 1.526, 4.122], [9.798, 9.312, 6.38], [8.841, 4.244, 5.11]], "Y": [[7.807, 1.266, 7.045], [6.914, 9.704, 0.098], [0.896, 1.31, 6.844], [0.689, 6.798, 8.846], [4.973, 6.554, 0.265], [4.791, 10.426, 5.354], [7.882, 9.721, 3.404], [3.074, 3.066, 2.727], [6.471, 4.956, 8.211]]}}, "run_times": ["melt and quench on the learned potential PET-MAD-S 1.6 (with VASP's single points, to correct its pressure), 6 runs (96 to 99 atoms): 6,951 to 12,329 s each on 4 vCPUs (AMD EPYC).", "r²SCAN+rVV10 relaxation in VASP, 6 runs (96 to 99 atoms): 421 to 693 s each on 16 vCPUs (AMD EPYC, Intel Xeon).", "r²SCAN response to a field in VASP, 4 runs (96 to 99 atoms): 1,819 to 2,531 s each on 16 vCPUs (AMD EPYC, Intel Xeon).", "r²SCAN+rVV10 force constants in VASP, 4 runs (96 to 99 atoms): 628 to 969 s each on 16 vCPUs (AMD EPYC, Intel Xeon).", "r²SCAN+rVV10 elastic constants in VASP, 6 runs (96 to 99 atoms): 1,113 to 3,016 s each on 16 vCPUs (AMD EPYC, Intel Xeon).", "HSE06 levels in VASP, 4 runs (96 to 99 atoms): 413 to 534 s each on 16 vCPUs (AMD EPYC).", "r²SCAN optical spectrum in VASP, 4 runs (96 to 99 atoms): 967 to 1,098 s each on 16 vCPUs (AMD EPYC)."]}